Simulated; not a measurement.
{"material": "amorphous SiO₂/largely crystalline HfO₂ with an oxide layer of 75% Tc and 25% Na", "family": "dipole layers between amorphous silica and largely crystalline hafnia", "design": {"dopant": "Na", "codopant": "Tc", "share": 75}, "added_cations_1e14_per_cm2": {"Na": 1.81, "Tc": 5.44}, "method": "Learned potentials made this structure. NEP89 quenched the two films, and PET-MAD relaxed them, and then, with every mass set to 25 u, melted the middle of the stack at 5000 K, held it at 3200 K for 4.5 ps, cooled it to 1400 K in 9 ps and then to 100 K, and relaxed it. r²SCAN at 500 eV (PAW, Γ point, dipole correction) then relaxed it for up to 12 steps, towards 0.12 eV/Å. Atoms tagged 0 stayed where the potentials put them, and those tagged 2 moved as one body. The undoped stacks' and crystalline oxides' values were calculated beforehand in the DFT code, with the same PAW files. A threshold shift is the vacuum step of a blank, which is the same stack with a layer of HfO₂, less this stack's. In trials with Tc alone, no chain of bonds joined the silica to the hafnia in 8 of 11 cells. The shift of such a cell is that of two separate faces with the oxide between them, and not of a bonded gate stack.", "check_against_measurements": "This method missed its check: for six elements, differences between mean shifts were 0.32 V off, where 0.25 was allowed and predicting no change gives 0.44. That supports a large change's direction, and not its size. The other quantities are unchecked. No measured shift was compared for Na. No measured shift was compared for Tc.", "limits": "There is no silicon channel, gate metal or fixed charge, and the layer was put at the interface by hand. The potentials have no explicit long-range electrostatics. PET-MAD's energies favour large dipoles more than r²SCAN's do, so it probably exaggerates differences between layers. The slab's free faces can set its gap. The melt's height is fixed by an assumed volume for each oxide, which the added thickness mostly repeats.", "note": "This is one small glass. Its step scatters from glass to glass by 0.6 to 1.2 V, depending on the layer, so only the mean of many is a prediction. A state's shares are as the DFT code divides it among the atoms, and another division would give other shares.", "zero_of_the_shifts": "The blank only adds HfO₂ to HfO₂, which should shift nothing, yet its vacuum step lies 0.26 ± 0.05 V from that of the stack with no layer, for an unknown cause. So the zero of these shifts is unsure by about that much, and those from the blank were mostly more negative than the measured ones.", "left_out_of_the_mean_because": "the gap was under 0.2 eV", "r2SCAN": {"vacuum_step_hafnia_less_silica_eV": -1.53, "slab_gap_eV": 0.078, "highest_filled_state_shares": {"O": 0.93, "Si": 0.05, "Hf": 0.0, "Tc": 0.0, "Na": 0.02}, "lowest_empty_state_shares": {"O": 0.49, "Si": 0.0, "Hf": 0.03, "Tc": 0.48, "Na": 0.0}, "threshold_shift_V": 0.264, "largest_force_left_eV_per_angstrom": 0.61, "dopants": {"Na": {"effective_coordination_number": 4.9, "oxygen_bond_angstrom": 2.418, "share_of_its_oxygens_on_Si": 0.64, "share_of_its_oxygens_on_Hf": 0.27}, "Tc": {"effective_coordination_number": 3.88, "oxygen_bond_angstrom": 1.723, "share_of_its_oxygens_on_Si": 0.12, "share_of_its_oxygens_on_Hf": 0.4}}, "Si_O_Si_bridges": 44, "oxygens_on_one_Si": 8, "O_O_bonds": 0}, "structure_from_the_learned_potentials": {"cell_angstrom": [10.5, 10.5, 31.0], "elements": "O O Si O O O O O O Si Si O Si Si Si O O O Si O O O Si O O O Si Si O O Si O O O Si O Si O O Si O O O O O Si O Si O Si Si O O Si Si Si O O O O O Si O O O O Si Si O O O O Hf O O Hf Hf O O Hf O O O Hf O O O O O O O O O Hf O O O Hf Hf O O Hf O Hf O O Hf O Hf O Hf O O O Hf O Hf Hf O O O O O Hf Hf O Hf Hf Hf Hf O O O O O O Hf O O O O Hf O O O O O O O Tc O O O O Tc O Na O Tc O O O O O O Tc Tc Na O O Tc O O O", "tags": "011110111000001011111011111000010110111000100010011000110110111011010101211221211111222112112222112221111222212121111222221121121111112211222222111111111111111111111111111111", "positions_angstrom": [[4.499, 5.243, 7.917], [1.746, 2.867, 9.878], [4.837, 4.063, 11.806], [9.683, 9.119, 11.67], [2.195, 7.648, 11.19], [5.368, 9.921, 7.747], [9.452, 8.114, 14.415], [10.376, 0.837, 10.454], [0.208, 6.457, 9.742], [0.792, 3.009, 8.568], [7.914, 2.068, 6.293], [8.447, 5.785, 8.427], [2.76, 0.124, 5.553], [0.438, 2.083, 5.783], [9.153, 6.738, 9.492], [2.792, 8.955, 5.14], [1.632, 5.041, 11.449], [1.817, 10.058, 11.638], [1.666, 6.319, 10.435], [8.4, 6.839, 10.989], [6.903, 2.289, 14.237], [0.823, 3.657, 5.398], [2.952, 9.078, 10.975], [5.61, 1.132, 9.705], [8.895, 8.362, 9.241], [7.886, 1.479, 10.431], [10.333, 2.291, 13.064], [3.788, 9.513, 7.941], [1.086, 4.467, 7.849], [6.609, 2.054, 5.288], [2.963, 7.455, 5.97], [5.115, 7.41, 9.54], [4.731, 3.863, 5.663], [6.159, 3.152, 11.531], [4.35, 6.071, 9.3], [4.02, 1.155, 5.134], [2.025, 3.469, 11.38], [3.591, 5.045, 19.967], [4.333, 9.128, 11.848], [8.201, 5.135, 6.97], [9.337, 1.757, 5.54], [6.716, 5.608, 6.401], [10.369, 0.678, 13.044], [8.079, 3.522, 6.997], [2.84, 0.066, 7.172], [6.01, 0.874, 8.163], [3.558, 3.097, 11.676], [5.057, 2.26, 5.821], [9.622, 5.495, 6.199], [9.35, 2.095, 10.461], [6.393, 1.656, 11.009], [3.342, 8.028, 7.448], [1.396, 0.926, 5.093], [5.08, 5.308, 6.388], [7.654, 6.719, 18.542], [8.454, 8.509, 10.822], [7.493, 1.018, 7.484], [9.674, 2.694, 14.519], [3.575, 5.582, 16.89], [1.676, 6.366, 5.987], [2.723, 6.028, 9.303], [5.84, 9.584, 12.198], [9.781, 3.043, 9.242], [4.261, 6.503, 5.59], [3.258, 9.597, 9.488], [4.826, 5.117, 10.595], [0.707, 5.04, 6.337], [0.243, 10.347, 11.691], [0.707, 1.94, 7.365], [1.297, 2.812, 12.688], [5.08, 1.998, 7.434], [5.998, 0.683, 12.238], [9.208, 4.693, 24.368], [5.628, 5.007, 22.186], [4.392, 7.444, 20.517], [3.956, 2.106, 25.474], [7.456, 2.107, 25.476], [9.093, 10.211, 22.211], [5.705, 6.056, 25.849], [0.332, 6.16, 21.786], [2.496, 9.912, 22.137], [9.378, 7.44, 21.538], [5.497, 4.068, 18.201], [7.497, 4.698, 21.49], [0.452, 8.83, 24.092], [9.209, 3.251, 25.898], [3.956, 8.829, 24.089], [7.716, 8.655, 16.381], [6.145, 6.868, 17.906], [3.96, 6.107, 23.89], [0.717, 8.868, 19.866], [7.471, 6.431, 14.978], [7.45, 8.828, 24.091], [9.2, 9.942, 24.375], [7.454, 6.109, 23.89], [9.201, 0.807, 25.848], [8.548, 2.752, 18.769], [2.007, 3.765, 20.428], [5.704, 9.945, 24.378], [7.46, 3.579, 24.082], [2.205, 3.248, 25.892], [2.574, 8.704, 20.46], [2.107, 7.242, 21.774], [6.016, 8.136, 15.344], [10.104, 5.697, 15.269], [0.456, 6.11, 23.889], [5.708, 4.695, 24.367], [5.705, 0.81, 25.855], [0.453, 7.352, 25.478], [9.319, 4.788, 22.258], [3.954, 7.353, 25.478], [2.159, 4.805, 22.215], [9.2, 8.497, 25.903], [0.226, 2.702, 17.184], [7.707, 9.944, 17.945], [4.772, 3.608, 15.597], [7.471, 0.868, 21.739], [0.454, 2.106, 25.472], [2.204, 6.053, 25.845], [3.958, 3.577, 24.08], [2.204, 0.807, 25.845], [0.452, 0.858, 23.889], [7.568, 5.679, 19.778], [9.41, 9.088, 20.562], [7.451, 7.353, 25.479], [0.522, 2.292, 19.948], [3.985, 9.863, 17.769], [2.204, 9.94, 24.373], [3.854, 6.033, 21.795], [3.85, 0.767, 21.672], [6.262, 8.891, 13.584], [9.811, 0.26, 18.275], [4.587, 9.23, 16.024], [8.213, 8.2, 19.045], [3.962, 0.858, 23.891], [2.204, 8.496, 25.901], [4.312, 6.399, 18.546], [5.719, 0.019, 22.138], [7.452, 0.859, 23.892], [0.456, 3.578, 24.078], [5.701, 8.5, 25.907], [2.208, 4.692, 24.367], [9.204, 6.055, 25.847], [5.707, 3.253, 25.893], [7.766, 3.856, 16.221], [3.176, 8.063, 18.386], [2.46, 4.768, 14.559], [8.75, 6.29, 17.425], [4.857, 4.802, 13.237], [4.579, 2.681, 18.53], [5.87, 9.838, 18.342], [5.13, 2.037, 20.022], [3.519, 10.405, 19.794], [7.834, 1.13, 16.555], [8.076, 2.442, 15.4], [2.041, 10.341, 17.047], [6.122, 6.755, 11.455], [1.694, 9.069, 14.609], [4.028, 5.024, 15.068], [9.386, 2.888, 11.894], [10.184, 0.11, 15.596], [7.947, 0.054, 19.967], [2.87, 2.399, 21.521], [0.637, 5.214, 20.044], [4.711, 1.445, 17.334], [9.022, 6.953, 15.555], [0.882, 9.51, 16.003], [0.519, 6.16, 17.98], [7.462, 2.776, 21.311], [4.747, 6.667, 14.915], [10.025, 1.992, 18.541], [0.139, 8.077, 16.736], [6.986, 9.072, 11.139], [2.859, 2.967, 18.61]]}, "structure_after_r2SCAN": {"cell_angstrom": [10.5, 10.5, 31.0], "elements": "O O Si O O O O O O Si Si O Si Si Si O O O Si O O O Si O O O Si Si O O Si O O O Si O Si O O Si O O O O O Si O Si O Si Si O O Si Si Si O O O O O Si O O O O Si Si O O O O Hf O O Hf Hf O O Hf O O O Hf O O O O O O O O O Hf O O O Hf Hf O O Hf O Hf O O Hf O Hf O Hf O O O Hf O Hf Hf O O O O O Hf Hf O Hf Hf Hf Hf O O O O O O Hf O O O O Hf O O O O O O O Tc O O O O Tc O Na O Tc O O O O O O Tc Tc Na O O Tc O O O", "tags": "011110111000001011111011111000010110111000100010011000110110111011010101211221211111222112112222112221111222212121111222221121121111112211222222111111111111111111111111111111", "positions_angstrom": [[4.499, 5.243, 7.917], [1.79, 2.89, 9.86], [5.052, 4.116, 11.751], [9.663, 9.138, 11.632], [2.231, 7.608, 11.178], [5.368, 9.921, 7.747], [10.52, 8.57, 14.362], [10.489, 0.838, 10.454], [0.247, 6.414, 9.749], [0.792, 3.009, 8.568], [7.914, 2.068, 6.293], [8.447, 5.785, 8.427], [2.76, 0.124, 5.553], [0.438, 2.083, 5.783], [9.205, 6.732, 9.461], [2.792, 8.955, 5.14], [1.587, 5.005, 11.528], [1.841, 9.983, 11.691], [1.686, 6.257, 10.479], [8.415, 6.882, 10.93], [7.294, 2.196, 14.108], [0.823, 3.657, 5.398], [2.992, 9.037, 10.972], [5.709, 1.152, 9.72], [8.999, 8.355, 9.166], [8.005, 1.41, 10.556], [10.543, 2.277, 13.004], [3.788, 9.513, 7.941], [1.086, 4.467, 7.849], [6.609, 2.054, 5.288], [2.963, 7.455, 5.97], [5.02, 7.451, 9.602], [4.731, 3.863, 5.663], [6.298, 3.091, 11.589], [4.407, 6.047, 9.316], [4.02, 1.155, 5.134], [2.138, 3.484, 11.348], [4.588, 5.024, 19.83], [4.376, 9.104, 11.857], [8.201, 5.135, 6.97], [9.337, 1.757, 5.54], [6.716, 5.608, 6.401], [10.345, 0.675, 13.025], [8.079, 3.522, 6.997], [2.84, 0.066, 7.172], [6.01, 0.874, 8.163], [3.697, 3.261, 11.642], [5.057, 2.26, 5.821], [9.622, 5.495, 6.199], [9.44, 2.08, 10.487], [6.488, 1.601, 11.05], [3.342, 8.028, 7.448], [1.396, 0.926, 5.093], [5.08, 5.308, 6.388], [8.635, 6.819, 18.424], [8.476, 8.542, 10.711], [7.493, 1.018, 7.484], [10.038, 2.841, 14.486], [4.188, 5.727, 16.804], [1.676, 6.366, 5.987], [2.794, 5.838, 9.438], [5.916, 9.523, 12.1], [9.788, 3.02, 9.24], [4.261, 6.503, 5.59], [3.258, 9.615, 9.497], [5.126, 5.073, 10.473], [0.707, 5.04, 6.337], [0.275, 10.319, 11.691], [0.707, 1.94, 7.365], [1.536, 2.668, 12.638], [5.08, 1.998, 7.434], [6.057, 0.617, 12.264], [10.285, 4.726, 24.239], [6.682, 5.034, 22.051], [5.443, 7.405, 20.355], [5.033, 2.139, 25.344], [8.533, 2.14, 25.346], [10.136, 10.232, 22.094], [6.782, 6.088, 25.719], [1.384, 6.197, 21.656], [3.592, 9.944, 22.036], [10.44, 7.466, 21.389], [6.229, 4.278, 17.888], [8.566, 4.791, 21.377], [1.529, 8.862, 23.963], [10.286, 3.283, 25.768], [5.033, 8.861, 23.96], [8.62, 8.758, 16.208], [7.092, 6.961, 17.86], [5.037, 6.14, 23.76], [1.756, 9.132, 19.78], [8.652, 6.68, 14.626], [8.528, 8.86, 23.961], [10.278, 9.974, 24.246], [8.531, 6.141, 23.76], [10.279, 0.84, 25.718], [9.404, 3.064, 18.512], [2.973, 3.782, 20.318], [6.781, 9.978, 24.249], [8.538, 3.611, 23.952], [3.282, 3.281, 25.762], [3.588, 8.767, 20.349], [3.161, 7.268, 21.607], [6.929, 8.047, 15.145], [11.309, 6.259, 15.348], [1.534, 6.142, 23.759], [6.786, 4.728, 24.237], [6.782, 0.843, 25.725], [1.53, 7.385, 25.349], [10.397, 4.817, 22.13], [5.032, 7.386, 25.349], [3.203, 4.821, 22.084], [10.277, 8.529, 25.773], [1.253, 3.308, 17.192], [8.778, 10.052, 17.818], [4.89, 3.511, 15.394], [8.581, 0.963, 21.603], [1.532, 2.138, 25.343], [3.281, 6.086, 25.715], [5.036, 3.61, 23.95], [3.282, 0.839, 25.716], [1.529, 0.891, 23.759], [8.598, 5.761, 19.652], [10.45, 9.141, 20.453], [8.528, 7.385, 25.35], [1.326, 2.432, 19.832], [5.08, 9.924, 17.722], [3.281, 9.973, 24.244], [4.903, 6.021, 21.657], [4.913, 0.82, 21.57], [6.508, 8.69, 13.361], [10.738, 0.741, 17.754], [5.623, 9.104, 16.042], [9.182, 8.306, 18.942], [5.039, 0.891, 23.762], [3.281, 8.529, 25.772], [5.268, 6.451, 18.447], [6.826, 0.13, 21.951], [8.529, 0.891, 23.762], [1.534, 3.611, 23.948], [6.778, 8.532, 25.778], [3.285, 4.725, 24.237], [10.282, 6.088, 25.717], [6.784, 3.285, 25.764], [7.985, 3.957, 16.028], [4.19, 8.164, 18.317], [3.007, 5.298, 14.428], [9.674, 6.456, 17.238], [5.221, 4.976, 13.116], [5.46, 2.818, 18.327], [6.969, 10.106, 18.256], [6.105, 2.276, 19.808], [4.659, 10.424, 19.73], [8.49, 1.234, 16.412], [8.42, 2.54, 15.272], [3.17, 10.548, 17.07], [6.183, 6.766, 11.482], [2.896, 8.969, 14.801], [4.56, 5.136, 15.05], [9.583, 2.933, 11.881], [11.694, 0.549, 15.243], [9.171, 0.221, 19.783], [3.845, 2.388, 21.364], [1.666, 5.263, 19.901], [5.682, 1.57, 17.169], [10.029, 7.359, 15.427], [2.019, 9.788, 15.961], [1.504, 5.798, 17.522], [8.532, 2.868, 21.16], [5.958, 6.326, 15.1], [10.925, 2.383, 18.333], [0.925, 8.652, 16.783], [6.998, 9.131, 10.925], [3.731, 2.946, 18.477]]}, "run_times": ["melt and quench of 2 cells with the learned potential PET-MAD, 64 runs (174 atoms): 2,402 to 5,936 s each on 4 vCPUs (AMD EPYC, Intel Xeon).", "r²SCAN relaxation, 128 runs (174 atoms): 200 to 1,229 s each on 16 vCPUs (AMD EPYC, Intel Xeon).", "HSE06 single point, 3 runs (174 atoms): 1,116 to 1,695 s each on 16 vCPUs (Intel Xeon)."]}